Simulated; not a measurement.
{"property": "formation energy and charge levels of a defect in a 2D semiconductor or insulator", "host": "monolayer ZrSe₂ (1T)", "formula": "ZrSe2", "defect": "Au on a site of Se", "symbol": "Au_Se", "series": ["Atoms on a site of Se, in monolayer ZrSe₂, with what is put in changing", "Monolayers with Au on the site of an anion, with the host changing"], "method": "Plane-wave PAW DFT in our DFT code, on a free-standing monolayer that repeats only in its plane, with no symmetry and no vibrations. r²SCAN+rVV10 made 48 rough relaxations in a cell of 36 sites at one k-point, from different sites, remade bonds, random moves and net spins, and from the lowest neutral shapes among 120 relaxations in a learned potential. The search had no starts from the learned potential PET-MAD. In 3,051 other cases its starts gave a neutral form over 0.1 eV (4% of a typical gap) below the other first starts' in 1.0%, and such a form of another defect in 2.4%. That test covered only neutral states. r²SCAN+rVV10 relaxed the lowest few at each charge in the main cell of 108 sites at Γ, and HSE06, which has no dispersion here, relaxed the lowest few of those, and each charge's shape at the next. r²SCAN+rVV10 also tried HSE06's lowest. rev-vdW-DF2 relaxed only r²SCAN+rVV10's lowest, or failing that HSE06's. Each of these three functionals has its own lattice, which is held. Forces were brought under 0.025 eV/Å. The charges from −2 to +2 were tried. The screened hybrid is a single point on HSE06's structure. It is r²SCAN with a share of exact exchange that follows the sheet's calculated screening, from 7% at short range to 100% at long range. Spin–orbit coupling is only in the values that name it, which are single points with any moment along the normal. Each listed charge's lowest state in the main cell was tested by our DFT code's search for lower electronic states. A charged cell is corrected to a lone defect by our own form of the dielectric-slab correction (after Komsa and others, Phys. Rev. X 4, 031044), with r²SCAN+rVV10's static polarisabilities and the far atoms' potentials.", "lab_check_and_known_error": "This kind missed its lab check for levels, sites and ionisation energies, and passed it for the type of doping. The levels were measured by tunnelling in Mo and W dichalcogenides on substrates, while these sheets are free, and are themselves uncertain by 0.1 to 0.35 eV. With spin–orbit shifts added, HSE06's one-electron levels missed 21 measured depths by 0.30 eV on average (14% of the gap, against a mark of 10%), mostly by being shallower, and ordered 87% of clearly different pairs rightly. Its charge transition levels missed 12 by 0.29 eV (15%), the screened hybrid's by 0.27 (14%), and both ordered only 55% rightly. HSE06 had the measured type of doping in 24 of 26 cases, and the site, shape or spin in 10 of 14, some of them measured on thicker crystals, and two hosts' ionisation energies missed by 3% on average. Before doubtful measurements were set aside those were 25 of 29, 10 of 15 and, for three hosts, 6%. No formation energy was checked against a measurement. In r²SCAN+rVV10, and mostly in Mo and W dichalcogenides, a cell about twice as large moved formation energies and levels by 0.02 eV on average (under 1% of the mean energy or gap), though a shallow carrier's can move by 0.2. In that functional VASP repeated 49 formation energies to 0.02 eV on average (0.7% of their mean size), and 99 levels to under 0.01 eV (0.3% of the gap). In 59 cases from across this kind, a search with three times the starts found an HSE06 state that was over 0.1 eV lower (4% of a typical gap) at 10 of 195 charges, by up to 0.85 eV, though at none in a Mo or W dichalcogenide.", "definitions": "A defect counts as named while its guests stay near their sites and no other atom leaves its own by most of a bond. Other defects of the same atoms, such as swaps, weren't searched in full. Charge transition levels are thermodynamic, between the lowest shapes and spins found at each charge, and include the weakly screened energy of charging a sheet in vacuum. Of the band gaps, only the screened hybrid's and G₀W₀'s have that energy too, so a level just beyond another method's edge (a negative depth) can be inside a free sheet's gap. The screened hybrid's depths can be a few tenths of an eV too large, as its gap is mostly wider than G₀W₀'s and lacks spin–orbit coupling. A substrate or a dielectric would narrow the gap, and make donors and acceptors shallower. A carrier spreads over the cell if its mean weight on the outer half of the atoms is over 60% of that on all. A charge that is only such a carrier isn't counted, and a method that doesn't hold a charge has no value for its levels. A defect that is positive at mid-gap acts as a donor, and one that is negative as an acceptor, while a neutral one may still be a deep trap. There two charges are given where a level lies within 0.1 eV, and a neutral defect's spread carrier counts as given up. The screening length is 2π times the in-plane polarisability. One-electron levels are Kohn–Sham eigenvalues above that method's valence band, aligned by the far atoms with no charge correction. They're among the ten bands on either side of the last filled one, less those that spread over the cell. Without spin or spin–orbit coupling each holds two electrons. HSE06's solid reservoirs have r²SCAN+rVV10's cells, which are scaled to its own minimum unless they hold layers, chains or molecules. In a limit that is rich in one of the host's elements, the monolayer sets the other's, and no further compound is considered. A method in which the monolayer is unstable against its elements has no such limits. Heights count from the bent sheet, and nearest atoms are in Å from the defect's middle, with z along the normal. Moments are Hirshfeld's. A small v is a vacancy.", "notes": ["At the charge +2, r²SCAN+rVV10 didn't hold a further hole at the defect.", "At the charge -1, r²SCAN+rVV10 didn't hold a further electron at the defect.", "At the charge -2, r²SCAN+rVV10 didn't hold a further electron at the defect."], "host_values": {"lattice_constants_Å": {"HSE06": [3.792], "r²SCAN+rVV10": [3.793], "rev-vdW-DF2": [3.777]}, "bonds_in_HSE06_Å": {"Zr–Se": [2.69]}, "band_gap_eV": {"HSE06": 1.21, "screened hybrid": 1.82, "r²SCAN+rVV10": 0.84, "rev-vdW-DF2": 0.46, "r²SCAN+rVV10 with spin–orbit coupling": 0.69, "G₀W₀ from r²SCAN, on HSE06's structure": 1.74}, "valence_band_from_the_vacuum_eV": {"HSE06": -6.18, "screened hybrid": -6.5, "r²SCAN+rVV10": -5.99, "rev-vdW-DF2": -5.76, "r²SCAN+rVV10 with spin–orbit coupling": -5.83}, "static_screening_length_in_r²SCAN+rVV10_Å": 169.1, "carriers_trapped_by_the_perfect_sheet": {"about": "In the same cells and methods, the sheet with no defect was searched for a pair of holes or of electrons that traps itself, from joined atoms and broken bonds, and in HSE06 for a single carrier, from a few distortions. A positive depth means that they are lower trapped than in the band, and a negative one that the state is metastable. No barrier to trapping was calculated, and none of this was checked against a measurement.", "states": [{"carriers": "two holes", "structure_in_HSE06": "Of the host's atoms, these have drawn together: Se–Se from 3.79 to 2.39 Å. Of the host's atoms, these have drawn apart: Se–Zr from 2.69 to 3.69 Å (×2). The sheet bends by 0.3 Å across the cell.", "transition": "(+2/0)", "above_the_valence_band_eV": {"HSE06": -0.48, "screened hybrid": -0.25, "r²SCAN+rVV10": -0.73}}]}, "formation_energy_eV_per_formula_unit": {"HSE06": -4.71, "r²SCAN+rVV10": -4.49, "rev-vdW-DF2": -3.9}}, "formation_energy_when_neutral_eV": {"caution": "Some of these results are doubtful; see the notes after them.", "from fcc Au and solid Se (P3_121)": {"HSE06": 2.36, "r²SCAN+rVV10": 2.36, "rev-vdW-DF2": 1.75}, "on the two limits": "They are lower bounds, since a guest's own compounds with the host's elements may form first, which can raise them by several eV.", "Zr-rich, with Au from fcc Au": {"HSE06": 0.01, "r²SCAN+rVV10": 0.12, "rev-vdW-DF2": -0.2}, "Se-rich, with Au from fcc Au": {"HSE06": 2.36, "r²SCAN+rVV10": 2.36, "rev-vdW-DF2": 1.75}, "notes_on_the_results": {"caution": ["A carrier spreads over the cell, so this value depends on the cell's size. In r²SCAN+rVV10 it moves by +0.22 eV from Γ to the zone's boundary."]}}, "charge_with_the_Fermi_level_at_mid_gap": {"HSE06": "+1", "screened hybrid": "+1", "r²SCAN+rVV10": "+1", "rev-vdW-DF2": "+1"}, "charges_stable_within_the_gap": {"HSE06": [1, 0], "screened hybrid": [1, 0]}, "charge_transition_levels": [{"transition": "(+1/0)", "caution": "Some of these results are doubtful; see the notes after them.", "from_the_vacuum_eV": {"HSE06": -5.15, "screened hybrid": -5.18, "r²SCAN+rVV10": -5.29, "rev-vdW-DF2": -5.44, "r²SCAN+rVV10 with spin–orbit coupling": -5.29}, "above_the_valence_band_eV": {"HSE06": 1.03, "screened hybrid": 1.32, "r²SCAN+rVV10": 0.7, "rev-vdW-DF2": 0.32, "r²SCAN+rVV10 with spin–orbit coupling": 0.55}, "below_the_conduction_band_eV": {"HSE06": 0.18, "screened hybrid": 0.5, "r²SCAN+rVV10": 0.14, "rev-vdW-DF2": 0.14, "r²SCAN+rVV10 with spin–orbit coupling": 0.14}, "notes_on_the_results": {"caution": ["A carrier spreads over the cell, so this is a shallow, band-like level whose depth is mostly set by the cell's size, above all in the screened hybrid. In r²SCAN+rVV10 it moves by +0.05 eV from Γ to the zone's boundary."]}}], "agreement_of_the_methods": "HSE06, r²SCAN+rVV10 and rev-vdW-DF2 agree on the sign of the formation energy from the elements, and span 0.61 eV, or 26% of the largest. HSE06, screened hybrid, r²SCAN+rVV10 and rev-vdW-DF2 agree on its charge at mid-gap. From the vacuum, the 4 functionals' (+1/0) levels span 0.29 eV, or 24% of HSE06's gap.", "states": [{"charge": 1, "method": "HSE06", "net_spin_μB": 0, "structure": "One Au lies on a site of Se, with 3 Zr at 2.87 Å. The sheet bends by 0.2 Å across the cell.", "Bader_charges_e": ["Au -0.60"], "one_electron_levels_in_the_gap_eV": {"HSE06": [], "r²SCAN+rVV10 with spin–orbit coupling": []}, "charge_correction_eV": 0.42, "nearest_atoms": ["Au 0.00 0.00 1.34", "Zr 0.00 -2.31 -0.35", "Zr 2.00 1.16 -0.35", "Zr -2.01 1.16 -0.35", "Se 1.83 -3.19 1.38", "Se -1.83 -3.19 1.38", "Se 3.68 0.02 1.38", "Se 1.85 3.19 1.38", "Se -3.69 0.02 1.38", "Se -1.86 3.19 1.38", "Se 1.91 -1.10 -1.79", "Se -1.91 -1.10 -1.79", "Se 0.00 2.21 -1.78"]}, {"charge": 0, "method": "HSE06", "net_spin_μB": 1, "structure": "One Au lies on a site of Se, with 3 Zr at 2.87 Å. The sheet bends by 0.2 Å across the cell.", "Bader_charges_e": ["Au -0.61"], "electrons_spread_over_the_cell": 1, "one_electron_levels_in_the_gap_eV": {"HSE06": [], "r²SCAN+rVV10 with spin–orbit coupling": []}, "nearest_atoms": ["Au 0.00 0.00 1.39", "Zr 0.00 -2.31 -0.30", "Zr 2.01 1.17 -0.29", "Zr -2.01 1.17 -0.29", "Se 1.84 -3.20 1.42", "Se -1.84 -3.20 1.42", "Se 3.70 0.02 1.42", "Se -1.86 3.20 1.43", "Se 1.86 3.20 1.43", "Se -3.70 0.02 1.43", "Se 1.91 -1.09 -1.73", "Se -1.91 -1.09 -1.73", "Se 0.00 2.21 -1.73"]}], "run_times": ["r²SCAN+rVV10 single point in our DFT code (36 atoms): 15 s on 4 vCPUs (AMD EPYC).", "r²SCAN+rVV10 rough relaxations of the search, up to eight in turn, in our DFT code, 12 runs (36 atoms): 79 to 967 s each on 4 vCPUs (AMD EPYC 9755).", "relaxations with a learned potential, and not DFT (36 atoms): 2 s on one shared H100.", "r²SCAN+rVV10 single point in our DFT code, 4 runs (108 atoms): 42 to 236 s each on 16 vCPUs (AMD EPYC, AMD EPYC 9755, Intel Xeon 6975P-C).", "r²SCAN+rVV10 relaxation in our DFT code, 5 runs (108 atoms): 168 to 469 s each on 16 vCPUs (AMD EPYC 9755).", "HSE06 single point in our DFT code (108 atoms): 16 s on one H200.", "HSE06 relaxation in our DFT code, 2 runs (108 atoms): 21 to 23 s each on one H100.", "HSE06 search for a lower electronic state in our DFT code, 2 runs (108 atoms): 51 to 63 s each on one H100.", "r²SCAN+rVV10 search for a lower electronic state in our DFT code, 2 runs (108 atoms): 399 to 498 s each on 16 vCPUs (AMD EPYC 9755).", "screened hybrid single point in our DFT code (108 atoms): 32 s on one H200.", "screened hybrid single point with a search for a lower electronic state in our DFT code, 2 runs (108 atoms): 59 to 179 s each on one H100.", "rev-vdW-DF2 single point in our DFT code (108 atoms): 57 s on 16 vCPUs (AMD EPYC).", "rev-vdW-DF2 relaxation with a search for a lower electronic state in our DFT code, 2 runs (108 atoms): 167 to 382 s each on 16 vCPUs (AMD EPYC 9755).", "r²SCAN+rVV10 spin–orbit single point in our DFT code (108 atoms): 15 s on one H200.", "r²SCAN+rVV10 spin–orbit single point with a search for a lower electronic state in our DFT code, 2 runs (108 atoms): 23 to 40 s each on one H100."]}